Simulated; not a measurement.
{"subject": "Diffusion of Pb along the coincidence interface of Rh(111) with Ti-terminated TiN(111)", "series": ["Solutes and the host's own atoms diffusing along the coincidence interface of Rh(111) with Ti-terminated TiN(111), in which the moving element changes", "Diffusion of Pb along interfaces of Rh (fcc), in which the liner or cap changes"], "method": "Plane-wave PAW r²SCAN, at a cutoff of 510 eV, with no spin–orbit coupling, zero-point energy, tunnelling or entropy. The periodic cell has 187 sites and one defect, 10.7 Å from its images. Its size is fixed, as are the atoms at its second interface, 13.2 Å away through the Rh and 9.4 Å on the other side. The perfect crystal's cell has 108 sites, and meshes that are about as dense. A learned potential proposed the defect's forms and the hops between them, some of several atoms at once, from 4.5 Å into the Rh, where heights are negative, to 1.0 Å beyond the interface. The guest wasn't tried on the sites of the TiN or inside that, where it may lie lower. An optimiser of ours then relaxed on r²SCAN's forces the forms that might be lowest, and the forms and saddles of the lowest routes, aiming at 0.03 eV/Å, on 4 k-points and with a Gaussian smearing of 0.25 eV. Those runs had no spin. It passed by those of the host's hops that the potential, corrected by the case's DFT results, put about 0.3 eV or more under their route's top. Hops in which atoms pass from site to site in a ring round the cell were left out. Each relaxed hop was traced from end to end, in steps that move no atom by more than about 1 Å, so a short one may have no points but its ends and its top. No frequencies were calculated. Each energy is a single point on 25 k-points, with a search for lower electronic states, extrapolated from a smearing of 0.15 eV. There the program solves a few k-points and interpolates to the rest, and the search's trials take a coarser mesh. The other methods are such single points on r²SCAN's deciding structures, on 25 k-points, scaled to their own volume of Rh: PBEsol (480 eV, lengths × 0.9943) and RPBE (480 eV, lengths × 1.0142). Lengths, charges and moments are r²SCAN's. A route is a chain of hops that carries Pb on without end, at least partly along the named direction, and its migration barrier is its highest point over that defect's lowest form. A guest and its vacancy or extra atom travel together, within about half the cell's width, so routes on which they part are left out. Each activation energy counts from the lowest state in its own cell, so where the interface binds the mover it can have a higher one than the crystal and still carry more. An activation energy adds the cost of forming that defect from the lowest state of Pb in the same cell, with the host's atoms taken from or given to the perfect crystal.", "known_errors": "In random cases without a gap, a second search, twice as hard and on another potential, changed the easiest direction's value by 0.03 eV on average (2% of the mean value), and by over 0.1 eV in 4 of 32, and the other direction's by 0.02 eV on average (1% of the mean value), and by over 0.1 eV in 3 of 32. In tests, mostly of metals' grain boundaries, a new search in a cell of about twice the area changed the easiest direction's value by 0.15 eV on average (8% of the mean value), and by over 0.1 eV in 7 of 12, and the other direction's by 0.13 eV on average (6% of the mean value), and by over 0.1 eV in 3 of 11. One ordered boundary or interface at 0 K isn't a real one, which is more disordered and has many routes.", "lab_check": "This sort missed its lab check, of activation energies along wires' interfaces. Differences between liners or caps were off by 0.39 eV, or 128% of their measured size. Real liners and caps are often amorphous, and ours are crystals.", "clean_interface": {"method": "r²SCAN", "surface_cells_of_wire_and_partner": [16, 13], "angle_between_their_shortest_lattice_vectors_deg": 13.9, "wire_strain_percent": 0, "partner_principal_strains_percent": [-0.4, -0.4], "wire_thickness_A": 13.2, "partner_thickness_A": 9.4, "wire_atoms_in_a_full_layer": 16, "wire_atoms_added_at_the_interface": 0, "wires_outer_layers": [{"atoms": 16, "spacing_from_the_partners_first_layer_A": 2.15}], "pairs_across_the_interface": {"Rh-N": {"shortest_A": 3.32}, "Rh-Ti": {"shortest_A": 2.34, "within_3.62_A": {"pairs_per_nm2": 54.0, "mean_A": 2.91}}}, "work_of_separation_J_m2": 5.56, "work_of_parting_one_layer_within_the_wire_J_m2": 3.4, "found_by": "learned potentials' searches over translations and the number of the wire's atoms, with the lowest forms relaxed in r²SCAN. The orientation and termination were chosen, and the interface was kept sharp."}, "doubts": ["Some of these results are doubtful; see the notes after them."], "in_the_perfect_crystal": [{"defect": "Pb on a site", "searched": {"PET-MAD": {"starts": 5, "forms": 1}, "r²SCAN": {"forms": 1}}, "forms": [{"form": "A", "Pb": {"neighbours_A": {"Rh": [2.76, 2.76, 2.76, 2.76, 2.76, 2.76, 2.76, 2.76, 2.76, 2.76, 2.76, 2.76]}, "next_atom_beyond_those_A": 3.8, "Voronoi_volume_A3": 14.8, "from_the_nearest_Rh_site_A": 0.0, "Bader_charge_e": 0.6}, "over_the_lowest_form_eV": {"r²SCAN": 0.0}}], "lowest_form_over_the_lowest_state_of_Pb_here_eV": {"r²SCAN": 0.0, "PBEsol": 0.0, "RPBE": 0.0}}, {"defect": "Pb in place of Rh, with one Rh vacancy", "searched": {"PET-MAD": {"starts": 20, "forms": 4, "paths": 8}, "r²SCAN": {"forms": 2, "paths": 2}}, "forms": [{"form": "A", "Pb": {"neighbours_A": {"Rh": [2.68, 2.68, 2.69, 2.69, 2.76, 2.76, 2.84, 2.84, 2.84, 2.84, 2.92]}, "next_atom_beyond_those_A": 3.63, "Voronoi_volume_A3": 16.4, "from_the_nearest_Rh_site_A": 0.21, "Bader_charge_e": 0.59}, "emptiest_Rh_site_before_it_was_emptied": {"neighbours_A": {"Rh": [2.69, 2.69, 2.69, 2.69, 2.69, 2.69, 2.69, 2.69, 2.69, 2.69, 2.69, 2.69]}, "next_atom_beyond_those_A": 3.8, "Voronoi_volume_A3": 13.7}, "nearest_atom_to_that_site_now_A": 2.48, "Pb_to_that_A": 2.48, "over_the_lowest_form_eV": {"r²SCAN": 0.0}}, {"form": "B", "Pb": {"neighbours_A": {"Rh": [2.75, 2.75, 2.75, 2.75, 2.75, 2.76, 2.76, 2.76, 2.77, 2.77, 2.78, 2.78]}, "next_atom_beyond_those_A": 3.79, "Voronoi_volume_A3": 14.9, "from_the_nearest_Rh_site_A": 0.01, "Bader_charge_e": 0.59}, "emptiest_Rh_site_before_it_was_emptied": {"neighbours_A": {"Rh": [2.69, 2.69, 2.69, 2.69, 2.69, 2.69, 2.69, 2.69, 2.69, 2.69, 2.69, 2.69]}, "next_atom_beyond_those_A": 3.8, "Voronoi_volume_A3": 13.7}, "nearest_atom_to_that_site_now_A": 2.59, "Pb_to_that_A": 4.64, "over_the_lowest_form_eV": {"r²SCAN": 0.48}}], "lowest_form_over_the_lowest_state_of_Pb_here_eV": {"r²SCAN": 1.3, "PBEsol": 1.5, "RPBE": 1.2}, "main_hops": [{"hop": 1, "between_forms": ["A", "A"], "atoms_that_move_A": [["Pb", 2.27]], "Pb_at_the_top": {"neighbours_A": {"Rh": [2.53, 2.53, 2.53, 2.53]}, "next_atom_beyond_those_A": 3.0, "Voronoi_volume_A3": 18.2, "Bader_charge_e": 0.68}, "top_over_its_two_ends_eV": {"r²SCAN": [0.67, 0.67]}, "top_over_the_lowest_form_eV": {"r²SCAN": 0.67}}, {"hop": 2, "between_forms": ["A", "B"], "atoms_that_move_A": [["Rh", 2.56]], "Rh_at_the_top": {"neighbours_A": {"Rh": [2.45, 2.46, 2.47, 2.48]}, "next_atom_beyond_those_A": 2.86, "Voronoi_volume_A3": 17.3, "Bader_charge_e": 0.06}, "top_over_its_two_ends_eV": {"r²SCAN": [1.94, 1.47]}, "top_over_the_lowest_form_eV": {"r²SCAN": 1.94}}], "lowest_route_in_any_direction": {"hops_in_a_repeat": 7, "repeat_A": 2.69, "highest_hop": 2, "migration_barrier_eV": {"r²SCAN": 1.94, "PBEsol": 2.08, "RPBE": 1.8}}}, {"defect": "Pb as an interstitial, or on a site beside an interstitial Rh atom", "not_calculated": "The learned potential put this defect's forms, and any routes that it found, over 1 eV above another's."}], "at_the_interface": [{"defect": "Pb on a site", "searched": {"PET-MAD": {"starts": 28, "forms": 12}, "r²SCAN": {"forms": 4}}, "forms": [{"form": "A", "Pb": {"height_A": -3.24, "neighbours_A": {"Rh": [2.74, 2.75, 2.75, 2.76, 2.79, 2.79, 2.8, 2.81, 2.81, 2.81, 2.83, 2.84]}, "next_atom_beyond_those_A": 3.75, "Voronoi_volume_A3": 15.3, "from_the_nearest_Rh_site_A": 0.07, "Bader_charge_e": 0.54}, "over_the_lowest_form_eV": {"r²SCAN": 0.0}}, {"form": "B", "Pb": {"height_A": -3.24, "neighbours_A": {"Rh": [2.73, 2.74, 2.75, 2.76, 2.77, 2.78, 2.79, 2.8, 2.82, 2.82, 2.83, 2.84]}, "next_atom_beyond_those_A": 3.68, "Voronoi_volume_A3": 15.3, "from_the_nearest_Rh_site_A": 0.07, "Bader_charge_e": 0.55}, "over_the_lowest_form_eV": {"r²SCAN": 0.03}}, {"form": "C", "Pb": {"height_A": -3.26, "neighbours_A": {"Rh": [2.73, 2.74, 2.75, 2.75, 2.77, 2.77, 2.77, 2.78, 2.8, 2.82, 2.82, 2.85]}, "next_atom_beyond_those_A": 3.76, "Voronoi_volume_A3": 15.2, "from_the_nearest_Rh_site_A": 0.07, "Bader_charge_e": 0.56}, "over_the_lowest_form_eV": {"r²SCAN": 0.07}}], "lowest_form_over_the_lowest_state_of_Pb_here_eV": {"r²SCAN": 0.0, "PBEsol": 0.0, "RPBE": 0.0}}, {"defect": "Pb in place of Rh, with one Rh vacancy", "searched": {"PET-MAD": {"starts": 292, "forms": 265, "paths": 630}, "r²SCAN": {"forms": 27, "paths": 22, "further_tops_looked_at": 20}}, "forms": [{"form": "A", "Pb": {"height_A": -3.08, "neighbours_A": {"Rh": [2.69, 2.7, 2.71, 2.75, 2.78, 2.78, 2.8, 2.85, 2.9, 2.91, 2.94]}, "next_atom_beyond_those_A": 3.59, "Voronoi_volume_A3": 16.8, "from_the_nearest_Rh_site_A": 0.31, "Bader_charge_e": 0.55}, "emptiest_Rh_site_before_it_was_emptied": {"height_A": -1.18, "neighbours_A": {"Ti": [2.34], "Rh": [2.65, 2.65, 2.65, 2.66, 2.68, 2.69, 2.7, 2.71, 2.73]}, "next_atom_beyond_those_A": 3.4, "Voronoi_volume_A3": 14.0}, "nearest_atom_to_that_site_now_A": 2.16, "Pb_to_that_A": 2.34, "over_the_lowest_form_eV": {"r²SCAN": 0.0}}, {"form": "B", "Pb": {"height_A": -3.25, "neighbours_A": {"Rh": [2.73, 2.73, 2.73, 2.74, 2.8, 2.8, 2.82, 2.83, 2.88, 2.91, 2.94]}, "next_atom_beyond_those_A": 3.59, "Voronoi_volume_A3": 17.1, "from_the_nearest_Rh_site_A": 0.21, "Bader_charge_e": 0.54}, "emptiest_Rh_site_before_it_was_emptied": {"height_A": -3.35, "neighbours_A": {"Rh": [2.65, 2.65, 2.66, 2.68, 2.68, 2.68, 2.69, 2.7, 2.71, 2.71, 2.76, 2.79]}, "next_atom_beyond_those_A": 3.76, "Voronoi_volume_A3": 13.9}, "nearest_atom_to_that_site_now_A": 2.45, "Pb_to_that_A": 2.45, "over_the_lowest_form_eV": {"r²SCAN": 0.03}}, {"form": "C", "Pb": {"height_A": -3.14, "neighbours_A": {"Rh": [2.69, 2.69, 2.69, 2.75, 2.76, 2.79, 2.81, 2.84, 2.85, 2.88, 2.91]}, "next_atom_beyond_those_A": 3.51, "Voronoi_volume_A3": 16.5, "from_the_nearest_Rh_site_A": 0.2, "Bader_charge_e": 0.56}, "emptiest_Rh_site_before_it_was_emptied": {"height_A": -1.18, "neighbours_A": {"Ti": [2.34], "Rh": [2.65, 2.65, 2.65, 2.66, 2.68, 2.69, 2.7, 2.71, 2.73]}, "next_atom_beyond_those_A": 3.4, "Voronoi_volume_A3": 14.0}, "nearest_atom_to_that_site_now_A": 2.16, "Pb_to_that_A": 2.53, "over_the_lowest_form_eV": {"r²SCAN": 0.09}}, {"form": "D", "Pb": {"height_A": -3.3, "neighbours_A": {"Rh": [2.71, 2.72, 2.72, 2.73, 2.79, 2.81, 2.82, 2.82, 2.82, 2.89, 2.89]}, "next_atom_beyond_those_A": 3.46, "Voronoi_volume_A3": 16.7, "from_the_nearest_Rh_site_A": 0.2, "Bader_charge_e": 0.55}, "emptiest_Rh_site_before_it_was_emptied": {"height_A": -3.35, "neighbours_A": {"Rh": [2.65, 2.65, 2.66, 2.68, 2.68, 2.68, 2.69, 2.7, 2.71, 2.71, 2.76, 2.79]}, "next_atom_beyond_those_A": 3.76, "Voronoi_volume_A3": 13.9}, "nearest_atom_to_that_site_now_A": 2.52, "Pb_to_that_A": 2.52, "over_the_lowest_form_eV": {"r²SCAN": 0.31}}, {"form": "E", "Pb": {"height_A": -3.3, "neighbours_A": {"Rh": [2.69, 2.71, 2.72, 2.75, 2.76, 2.76, 2.84, 2.85, 2.86, 2.92, 2.93]}, "next_atom_beyond_those_A": 3.63, "Voronoi_volume_A3": 17.0, "from_the_nearest_Rh_site_A": 0.18, "Bader_charge_e": 0.56}, "emptiest_Rh_site_before_it_was_emptied": {"height_A": -3.31, "neighbours_A": {"Rh": [2.66, 2.67, 2.67, 2.68, 2.69, 2.69, 2.69, 2.7, 2.72, 2.73, 2.77, 2.79]}, "next_atom_beyond_those_A": 3.75, "Voronoi_volume_A3": 14.0}, "nearest_atom_to_that_site_now_A": 2.5, "Pb_to_that_A": 2.5, "over_the_lowest_form_eV": {"r²SCAN": 0.35}}, {"form": "F", "Pb": {"height_A": -3.32, "neighbours_A": {"Rh": [2.68, 2.71, 2.72, 2.73, 2.74, 2.78, 2.81, 2.82, 2.86, 2.89, 2.91]}, "next_atom_beyond_those_A": 3.61, "Voronoi_volume_A3": 16.6, "from_the_nearest_Rh_site_A": 0.19, "Bader_charge_e": 0.55}, "emptiest_Rh_site_before_it_was_emptied": {"height_A": -3.34, "neighbours_A": {"Rh": [2.66, 2.67, 2.67, 2.68, 2.69, 2.69, 2.69, 2.7, 2.71, 2.72, 2.73, 2.74]}, "next_atom_beyond_those_A": 3.73, "Voronoi_volume_A3": 13.9}, "nearest_atom_to_that_site_now_A": 2.52, "Pb_to_that_A": 2.54, "over_the_lowest_form_eV": {"r²SCAN": 0.38}}, {"form": "G", "Pb": {"height_A": -3.29, "neighbours_A": {"Rh": [2.74, 2.75, 2.76, 2.76, 2.76, 2.77, 2.79, 2.79, 2.8, 2.81, 2.81, 2.85]}, "next_atom_beyond_those_A": 3.7, "Voronoi_volume_A3": 15.2, "from_the_nearest_Rh_site_A": 0.08, "Bader_charge_e": 0.59}, "emptiest_Rh_site_before_it_was_emptied": {"height_A": -3.35, "neighbours_A": {"Rh": [2.65, 2.65, 2.66, 2.68, 2.68, 2.68, 2.69, 2.7, 2.71, 2.71, 2.76, 2.79]}, "next_atom_beyond_those_A": 3.76, "Voronoi_volume_A3": 13.9}, "nearest_atom_to_that_site_now_A": 2.47, "Pb_to_that_A": 5.36, "over_the_lowest_form_eV": {"r²SCAN": 0.55}}], "lowest_form_over_the_lowest_state_of_Pb_here_eV": {"r²SCAN": 1.06, "PBEsol": 1.11, "RPBE": 0.99}, "main_hops": [{"hop": 1, "between_forms": ["D", "F"], "atoms_that_move_A": [["Pb", 2.34]], "Pb_at_the_top": {"height_A": -3.32, "neighbours_A": {"Rh": [2.53, 2.55, 2.57, 2.6, 2.87, 2.97, 2.98, 3.0]}, "next_atom_beyond_those_A": 3.49, "Voronoi_volume_A3": 18.4, "Bader_charge_e": 0.64}, "top_over_its_two_ends_eV": {"r²SCAN": [0.73, 0.65]}, "top_over_the_lowest_form_eV": {"r²SCAN": 1.03}}, {"hop": 2, "between_forms": ["one that isn't listed", "one that isn't listed"], "atoms_that_move_A": [["Rh", 2.81]], "Rh_at_the_top": {"height_A": -2.29, "neighbours_A": {"Rh": [2.47, 2.48, 2.59, 2.61, 2.71, 2.85, 2.9], "Pb": [2.89]}, "next_atom_beyond_those_A": 3.32, "Voronoi_volume_A3": 17.2, "Bader_charge_e": -0.06}, "top_over_the_lowest_form_eV": {"r²SCAN": 1.91}}, {"hop": 3, "between_forms": ["one that isn't listed", "one that isn't listed"], "atoms_that_move_A": [["Rh", 2.44]], "Rh_at_the_top": {"height_A": -2.24, "neighbours_A": {"Rh": [2.48, 2.5, 2.51, 2.58, 2.74, 2.88, 2.95, 3.0]}, "next_atom_beyond_those_A": 3.27, "Voronoi_volume_A3": 17.3, "Bader_charge_e": -0.05}, "top_over_the_lowest_form_eV": {"r²SCAN": 1.91}}, {"hop": 4, "between_forms": ["one that isn't listed", "one that isn't listed"], "atoms_that_move_A": [["Rh", 2.58]], "Rh_at_the_top": {"height_A": -3.36, "neighbours_A": {"Rh": [2.44, 2.45, 2.54, 2.57, 2.81, 2.91]}, "next_atom_beyond_those_A": 3.09, "Voronoi_volume_A3": 17.7, "Bader_charge_e": 0.02}, "top_over_the_lowest_form_eV": {"r²SCAN": 1.93}}, {"hop": 5, "between_forms": ["G", "E"], "atoms_that_move_A": [["Rh", 2.51]], "Rh_at_the_top": {"height_A": -3.33, "neighbours_A": {"Rh": [2.46, 2.47, 2.5, 2.55]}, "next_atom_beyond_those_A": 2.83, "Voronoi_volume_A3": 17.6, "Bader_charge_e": 0.03}, "top_over_its_two_ends_eV": {"r²SCAN": [1.42, 1.62]}, "top_over_the_lowest_form_eV": {"r²SCAN": 1.98}}], "lowest_route_along_[-101]": {"hops_in_a_repeat": 39, "repeat_A": {"[-101]": 5.38, "[1-21]": 9.31}, "highest_hop": 5, "migration_barrier_eV": {"r²SCAN": 1.98, "PBEsol": 2.25, "RPBE": 1.81}}, "lowest_route_along_[1-21]": {"hops_in_a_repeat": 39, "repeat_A": {"[-101]": 5.38, "[1-21]": 9.31}, "highest_hop": 5, "migration_barrier_eV": {"r²SCAN": 1.98, "PBEsol": 2.25, "RPBE": 1.81}}}, {"defect": "Pb as an interstitial, or on a site beside an interstitial Rh atom", "not_calculated": "The learned potential put this defect's forms, and any routes that it found, over 1 eV above another's."}], "result": {"in the perfect crystal": {"carried_in_r²SCAN_by": "Pb in place of Rh, with one Rh vacancy", "activation_energy_eV": {"r²SCAN": 3.24, "PBEsol": 3.58, "RPBE": 3.0}}, "along [-101]": {"carried_in_r²SCAN_by": "Pb in place of Rh, with one Rh vacancy", "activation_energy_eV": {"r²SCAN": 3.04, "PBEsol": 3.35, "RPBE": 2.81}}, "along [1-21]": {"carried_in_r²SCAN_by": "Pb in place of Rh, with one Rh vacancy", "activation_energy_eV": {"r²SCAN": 3.04, "PBEsol": 3.35, "RPBE": 2.81}}, "segregation_energy_eV_negative_if_bound": {"r²SCAN": -0.41, "PBEsol": -0.4, "RPBE": -0.41}, "easiest_top_over_the_lowest_state_in_the_perfect_crystal_eV": {"r²SCAN": 2.63, "PBEsol": 2.96, "RPBE": 2.4}, "easiest_direction_less_the_perfect_crystal_eV": {"r²SCAN": -0.2, "PBEsol": -0.23, "RPBE": -0.19}, "agreement": "The methods agree on the sign. In r²SCAN, PBEsol and RPBE the activation energy is lower along the interface. They span 0.04 eV, or 17% of the largest.", "with_the_segregation_energy_counted": {"about": "That difference plus the segregation energy is the change in the activation energy of the flux of Pb, while it's dilute and in equilibrium with the perfect crystal. A strongly bound one soon fills its sites, and then gains less.", "easiest_direction_less_the_perfect_crystal_eV": {"r²SCAN": -0.61, "PBEsol": -0.62, "RPBE": -0.6}, "agreement": "The methods agree on the sign. In r²SCAN, PBEsol and RPBE that flux has a lower activation energy along the interface. They span 0.02 eV, or 3% of the largest."}, "log10_rates": {"about": "The common logarithm of (kT/h) exp(−E/kT), per second, with that activation energy as E. The prefactor is assumed, and entropies and correlation are left out, so it may be off by a few powers of ten.", "at_100_C": {"easiest direction": {"r²SCAN": -28.2, "PBEsol": -32.4, "RPBE": -25.1, "spread": 7.3}, "perfect crystal": {"r²SCAN": -30.9, "PBEsol": -35.5, "RPBE": -27.6, "spread": 7.9}}, "at_400_C": {"easiest direction": {"r²SCAN": -9.6, "PBEsol": -11.9, "RPBE": -7.9, "spread": 4.0}, "perfect crystal": {"r²SCAN": -11.1, "PBEsol": -13.7, "RPBE": -9.3, "spread": 4.4}}}}, "structures": {"of": "Pb in place of Rh, with one Rh vacancy, at the interface, relaxed in r²SCAN", "cell_A": [[10.7495, 0.0, 0.0], [-5.3747, 9.3093, 0.0], [5.3747, -3.1031, 22.6404]], "interface_at_z_A": 11.32, "symbols": "N N N N N N N N N N N N N Ti Ti Ti Ti Ti Ti Ti Ti Ti Ti Ti Ti Ti Rh Rh Rh Rh Rh Rh Rh Rh Rh Rh Rh Rh Rh Rh Rh Rh Ti Ti Ti Ti Ti Ti Ti Ti Ti Ti Ti Ti Ti N N N N N N N N N N N N N Ti Ti Ti Ti Ti Ti Ti Ti Ti Ti Ti Ti Ti N N N N N N N N N N N N N Ti Ti Ti Ti Ti Ti Ti Ti Ti Ti Ti Ti Ti Rh Rh Rh Rh Rh Rh Rh Rh Rh Rh Rh Rh Rh Rh Rh Rh Rh Rh Rh Rh Rh Rh Rh Rh Rh Rh Rh Rh Rh Rh Rh Rh Rh Rh Rh Rh Rh Rh Rh Rh Rh Rh Rh Rh Rh Rh Rh Rh Rh Rh Rh Rh Rh Rh Rh Rh Rh Rh Rh Rh Rh Rh Rh Rh Rh Rh Rh Rh Rh Rh Rh Rh Rh Rh Rh Rh Rh Rh Pb", "lowest_form_A": [[9.93, 3.37, 18.46], [12.0, 1.18, 18.49], [2.04, 4.05, 18.47], [14.06, -0.97, 18.46], [4.16, 1.89, 18.52], [4.92, 4.77, 18.52], [-0.01, 6.21, 18.44], [6.21, -0.24, 18.47], [7.03, 2.67, 18.52], [7.85, 5.52, 18.47], [8.24, -2.38, 18.46], [9.1, 0.5, 18.49], [11.13, -1.67, 18.49], [8.7, 2.19, 19.66], [10.74, 0.0, 19.64], [11.54, 2.84, 19.67], [12.8, -2.11, 19.67], [2.91, 0.68, 19.66], [3.64, 3.53, 19.66], [9.51, 5.06, 19.66], [4.99, -1.45, 19.66], [5.87, 1.4, 19.66], [6.59, 4.39, 19.66], [1.61, 5.72, 19.66], [7.88, -0.72, 19.67], [4.5, 6.45, 19.66], [-0.01, 6.21, 21.76], [3.95, -0.75, 21.79], [2.63, 1.65, 21.8], [1.39, 3.95, 21.79], [2.73, 6.26, 21.79], [6.63, -0.76, 21.79], [5.28, 1.58, 21.92], [4.09, 3.95, 21.92], [5.47, 6.21, 21.8], [9.43, -0.79, 21.76], [8.0, 1.46, 21.8], [6.73, 3.8, 21.92], [8.09, 6.13, 21.79], [12.08, -0.73, 21.76], [10.71, 1.54, 21.76], [9.42, 3.81, 21.79], [7.4, 7.13, 12.4], [9.48, 4.91, 12.41], [4.86, -1.43, 12.39], [0.86, 2.84, 12.44], [1.68, 5.76, 12.22], [7.8, -0.69, 12.38], [2.85, 0.72, 12.4], [3.75, 3.61, 12.44], [4.55, 6.47, 12.38], [10.74, -0.01, 12.42], [5.74, 1.45, 12.42], [6.6, 4.26, 12.41], [8.67, 2.1, 12.39], [-1.68, 6.64, 13.55], [0.42, 4.54, 13.52], [1.2, 7.39, 13.5], [2.5, 2.38, 13.62], [3.27, 5.27, 13.55], [9.47, -1.18, 13.56], [4.52, 0.24, 13.59], [5.36, 3.1, 13.63], [6.17, 5.95, 13.59], [12.38, -0.5, 13.57], [7.41, 0.96, 13.6], [8.25, 3.79, 13.6], [10.34, 1.66, 13.58], [7.83, 5.48, 14.78], [9.91, 3.33, 14.78], [-0.01, 6.19, 14.72], [11.99, 1.17, 14.81], [2.06, 4.07, 14.76], [2.86, 6.92, 14.74], [3.29, -0.97, 14.78], [4.13, 1.9, 14.8], [4.94, 4.78, 14.79], [11.14, -1.68, 14.79], [6.18, -0.24, 14.77], [7.02, 2.63, 14.79], [9.08, 0.48, 14.79], [9.5, 5.01, 16.01], [11.58, 2.86, 16.03], [1.64, 5.73, 16.0], [2.89, 0.7, 16.04], [3.71, 3.58, 16.05], [4.52, 6.45, 16.03], [4.95, -1.44, 16.01], [5.78, 1.43, 16.05], [6.59, 4.3, 16.05], [12.8, -2.16, 16.03], [7.84, -0.72, 16.02], [8.68, 2.15, 16.04], [10.74, -0.0, 16.03], [8.26, 3.83, 17.29], [10.34, 1.68, 17.27], [0.41, 4.54, 17.27], [12.39, -0.49, 17.27], [2.47, 2.38, 17.28], [3.29, 5.25, 17.28], [9.09, 6.68, 17.27], [4.55, 0.23, 17.29], [5.36, 3.11, 17.32], [6.18, 5.97, 17.28], [6.6, -1.9, 17.27], [7.44, 0.97, 17.29], [9.49, -1.19, 17.26], [-4.02, 8.58, 1.42], [-0.02, 1.56, 1.42], [-1.38, 3.89, 1.44], [-2.68, 6.27, 1.44], [-1.32, 8.59, 1.44], [2.68, 1.57, 1.41], [1.31, 3.87, 1.44], [0.01, 6.22, 1.48], [1.39, 8.53, 1.44], [5.4, 1.57, 1.4], [4.03, 3.88, 1.4], [2.72, 6.19, 1.44], [4.06, 8.54, 1.42], [8.07, 1.55, 1.41], [6.72, 3.91, 1.4], [5.39, 6.24, 1.41], [-2.67, 7.8, 3.62], [1.36, 0.8, 3.61], [-0.0, 3.12, 3.62], [-1.35, 5.46, 3.61], [0.02, 7.79, 3.62], [4.05, 0.82, 3.61], [2.7, 3.13, 3.61], [1.36, 5.45, 3.62], [2.71, 7.78, 3.62], [6.73, 0.8, 3.61], [5.39, 3.13, 3.61], [4.07, 5.45, 3.6], [5.4, 7.78, 3.62], [9.42, 0.8, 3.62], [8.06, 3.12, 3.62], [6.73, 5.46, 3.61], [-1.33, 7.03, 5.79], [2.7, 0.04, 5.8], [1.36, 2.36, 5.8], [-0.0, 4.69, 5.77], [1.38, 7.01, 5.79], [5.41, 0.04, 5.8], [4.05, 2.36, 5.81], [2.72, 4.68, 5.77], [4.06, 7.01, 5.79], [8.1, 0.04, 5.8], [6.74, 2.37, 5.81], [5.39, 4.69, 5.8], [6.73, 7.03, 5.81], [10.78, 0.04, 5.81], [9.43, 2.37, 5.82], [8.06, 4.71, 5.8], [-0.0, 6.32, 7.95], [4.1, -0.71, 8.0], [2.76, 1.54, 8.01], [2.75, 6.28, 7.97], [6.79, -0.73, 7.98], [5.42, 1.6, 8.01], [4.12, 3.89, 8.01], [5.39, 6.23, 8.01], [9.45, -0.75, 8.01], [8.08, 1.61, 8.01], [6.72, 3.93, 8.0], [8.07, 6.28, 7.99], [12.13, -0.72, 8.02], [10.74, 1.56, 8.02], [9.33, 3.95, 8.0], [0.18, 7.73, 10.17], [4.16, 0.77, 10.29], [2.69, 3.04, 10.39], [3.97, 5.39, 10.26], [2.78, 7.69, 10.23], [6.83, 0.8, 10.27], [5.39, 3.13, 10.32], [6.74, 5.53, 10.28], [5.44, 7.79, 10.3], [9.43, 0.75, 10.31], [8.04, 3.22, 10.28], [-1.28, 5.56, 10.18], [-2.6, 7.87, 10.27], [1.33, 0.82, 10.31], [-0.13, 3.11, 10.38], [1.35, 4.0, 8.24]], "top_of_the_easiest_route_A": [[9.93, 3.37, 18.46], [12.0, 1.18, 18.49], [2.04, 4.05, 18.47], [14.06, -0.97, 18.46], [4.16, 1.89, 18.52], [4.92, 4.77, 18.52], [-0.01, 6.21, 18.44], [6.21, -0.24, 18.47], [7.03, 2.67, 18.52], [7.85, 5.52, 18.47], [8.24, -2.38, 18.46], [9.1, 0.5, 18.49], [11.13, -1.67, 18.49], [8.7, 2.19, 19.66], [10.74, 0.0, 19.64], [11.54, 2.84, 19.67], [12.8, -2.11, 19.67], [2.91, 0.68, 19.66], [3.64, 3.53, 19.66], [9.51, 5.06, 19.66], [4.99, -1.45, 19.66], [5.87, 1.4, 19.66], [6.59, 4.39, 19.66], [1.61, 5.72, 19.66], [7.88, -0.72, 19.67], [4.5, 6.45, 19.66], [-0.01, 6.21, 21.76], [3.95, -0.75, 21.79], [2.63, 1.65, 21.8], [1.39, 3.95, 21.79], [2.73, 6.26, 21.79], [6.63, -0.76, 21.79], [5.28, 1.58, 21.92], [4.09, 3.95, 21.92], [5.47, 6.21, 21.8], [9.43, -0.79, 21.76], [8.0, 1.46, 21.8], [6.73, 3.8, 21.92], [8.09, 6.13, 21.79], [12.08, -0.73, 21.76], [10.71, 1.54, 21.76], [9.42, 3.81, 21.79], [7.38, 7.16, 12.43], [9.46, 4.95, 12.38], [4.84, -1.37, 12.41], [0.86, 2.87, 12.39], [1.67, 5.83, 12.31], [7.81, -0.68, 12.4], [2.84, 0.75, 12.41], [3.76, 3.63, 12.46], [4.54, 6.49, 12.41], [10.74, 0.02, 12.4], [5.75, 1.46, 12.45], [6.6, 4.28, 12.41], [8.66, 2.11, 12.38], [-1.69, 6.66, 13.55], [0.42, 4.57, 13.5], [1.19, 7.44, 13.56], [2.49, 2.41, 13.61], [3.28, 5.3, 13.58], [9.48, -1.16, 13.57], [4.51, 0.27, 13.62], [5.36, 3.11, 13.64], [6.16, 5.96, 13.6], [12.38, -0.48, 13.59], [7.42, 0.98, 13.61], [8.24, 3.8, 13.59], [10.34, 1.69, 13.56], [7.83, 5.49, 14.79], [9.92, 3.35, 14.76], [-0.02, 6.21, 14.74], [11.98, 1.2, 14.79], [2.04, 4.09, 14.76], [2.87, 6.95, 14.78], [3.28, -0.95, 14.79], [4.12, 1.92, 14.81], [4.93, 4.79, 14.8], [11.13, -1.66, 14.8], [6.18, -0.22, 14.79], [7.02, 2.64, 14.8], [9.09, 0.5, 14.78], [9.5, 5.02, 16.01], [11.57, 2.88, 16.02], [1.64, 5.74, 16.01], [2.88, 0.72, 16.05], [3.7, 3.59, 16.05], [4.52, 6.46, 16.04], [4.95, -1.43, 16.02], [5.78, 1.44, 16.05], [6.6, 4.31, 16.05], [12.8, -2.15, 16.03], [7.84, -0.7, 16.03], [8.68, 2.17, 16.04], [10.74, 0.01, 16.03], [8.26, 3.84, 17.29], [10.34, 1.69, 17.27], [0.41, 4.54, 17.27], [12.39, -0.48, 17.27], [2.47, 2.38, 17.29], [3.29, 5.26, 17.29], [9.08, 6.68, 17.28], [4.54, 0.24, 17.29], [5.37, 3.11, 17.32], [6.18, 5.98, 17.29], [6.6, -1.9, 17.27], [7.44, 0.97, 17.29], [9.49, -1.18, 17.27], [-4.02, 8.55, 1.41], [-0.02, 1.53, 1.41], [-1.38, 3.87, 1.43], [-2.67, 6.25, 1.44], [-1.31, 8.57, 1.44], [2.68, 1.55, 1.4], [1.31, 3.85, 1.43], [0.02, 6.2, 1.48], [1.4, 8.5, 1.44], [5.4, 1.55, 1.4], [4.03, 3.85, 1.4], [2.72, 6.16, 1.44], [4.06, 8.51, 1.41], [8.07, 1.52, 1.4], [6.71, 3.89, 1.41], [5.39, 6.21, 1.41], [-2.66, 7.76, 3.6], [1.34, 0.77, 3.56], [-0.02, 3.09, 3.58], [-1.34, 5.41, 3.6], [0.04, 7.76, 3.62], [4.05, 0.79, 3.62], [2.7, 3.09, 3.61], [1.38, 5.4, 3.63], [2.72, 7.73, 3.62], [6.75, 0.77, 3.59], [5.38, 3.09, 3.61], [4.06, 5.4, 3.62], [5.4, 7.74, 3.6], [9.41, 0.75, 3.6], [8.06, 3.09, 3.6], [6.73, 5.42, 3.61], [-1.3, 6.95, 5.75], [2.67, 0.0, 5.73], [1.28, 2.28, 5.7], [0.03, 4.63, 5.79], [1.4, 6.95, 5.81], [5.43, 0.02, 5.76], [4.0, 2.3, 5.89], [2.69, 4.58, 5.87], [4.07, 6.94, 5.8], [8.1, -0.02, 5.8], [6.74, 2.32, 5.8], [5.41, 4.64, 5.81], [6.76, 6.97, 5.8], [10.77, -0.04, 5.78], [9.41, 2.32, 5.78], [8.1, 4.65, 5.78], [0.12, 6.14, 7.92], [2.13, 2.63, 7.99], [1.47, 5.18, 9.99], [2.77, 6.14, 7.98], [6.86, -0.8, 8.01], [5.5, 1.61, 8.03], [4.23, 3.92, 8.04], [5.46, 6.19, 8.02], [9.46, -0.84, 8.01], [8.09, 1.55, 8.0], [6.81, 3.88, 8.01], [8.12, 6.18, 7.97], [12.09, -0.78, 7.98], [10.67, 1.47, 7.96], [9.48, 3.87, 7.95], [0.31, 7.6, 10.28], [4.29, 0.71, 10.41], [2.83, 2.94, 10.43], [4.12, 5.33, 10.3], [2.9, 7.62, 10.27], [6.92, 0.74, 10.3], [5.51, 3.06, 10.33], [6.86, 5.47, 10.29], [5.54, 7.73, 10.33], [9.51, 0.69, 10.3], [8.18, 3.15, 10.26], [-1.18, 5.45, 10.11], [-2.51, 7.78, 10.35], [1.44, 0.75, 10.25], [0.09, 3.04, 10.14], [4.05, -0.66, 8.02]]}, "notes_on_the_results": {"doubts": ["For Pb in place of Rh, with one Rh vacancy, at the interface: the host can rebuild around it into a structure that is 0.42 eV lower in r²SCAN, at the relaxations' settings. That was set aside, so its forms here are only metastable, and a route through rebuilt ones might have a lower top."]}, "run_times": ["search for forms and paths on the learned potential PET-MAD, 17 runs (107 to 187 atoms): 2 to 3,054 s each on 8 vCPUs (AMD EPYC, Intel Xeon).", "search for forms and paths on the learned potential PET-MAD, 2 runs (186 to 188 atoms): 3,764 to 10,267 s each on 16 vCPUs (Intel Xeon).", "force constants on the learned potential PET-MAD, from which DFT's optimiser starts, 18 runs (186 to 187 atoms): 69 to 280 s each on 8 vCPUs (AMD EPYC, Intel Xeon).", "r²SCAN relaxations of forms, paths and saddles in the DFT code, 23 runs (186 to 187 atoms): 26 to 133 s each on one H100.", "r²SCAN single point, with a search for lower electronic states, in the DFT code, 21 runs (107 to 187 atoms): 38 to 95 s each on one H100.", "PBEsol stresses of the perfect crystal, for its lattice, in the DFT code (1 atoms): 6 s on 16 vCPUs (AMD EPYC).", "PBEsol single point, with a search for lower electronic states, in the DFT code, 9 runs (107 to 187 atoms): 22 to 55 s each on one H100.", "RPBE stresses of the perfect crystal, for its lattice, in the DFT code (1 atoms): 5 s on 16 vCPUs (AMD EPYC).", "RPBE single point, with a search for lower electronic states, in the DFT code, 10 runs (107 to 187 atoms): 23 to 75 s each on one H100.", "r²SCAN single point, with a search for lower electronic states, in the DFT code (187 atoms): 116 s on one H200.", "PBEsol single point, with a search for lower electronic states, in the DFT code, 2 runs (108 to 187 atoms): 21 to 75 s each on one H200.", "r²SCAN relaxations of forms, paths and saddles in the DFT code, 5 runs (107 to 108 atoms): 320 to 739 s each on 8 vCPUs (AMD EPYC 9755).", "RPBE single point, with a search for lower electronic states, in the DFT code (108 atoms): 22 s on one H200."]}